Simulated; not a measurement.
{"formula": "C13H20N2O", "space_group": "P-1", "property": "point defect", "of": {"defect": "N vacancy", "site_is_one_of": [["N", "2i", 0.15, 0.1012, 0.3386], ["N", "2i", 0.2755, 0.9356, 0.7035]]}, "method": {"name": "r²SCAN+rVV10 supercell at one k-point, searched from several starting structures in PBEsol, corrected for its size, and set against HSE06's band edges", "program": "VASP 6.6.1, with our DFT code for the band edges and the permittivity, and pydefect 0.10.1 for the correction", "known_error": "Seven anion vacancies' levels were 0.6 eV from measured ones on average; formation energies were 0.5 eV off for Schottky and Frenkel pairs, nearly all in halides, and a like calculation of neutral oxygen vacancies was 0.8 eV off."}, "notes": ["Charges from +3 to −1 were calculated, in a supercell of 216 atoms whose images lie 12.5 Å apart. There, at one mean-value k-point, away from Γ, VASP relaxed 15 defect structures with PBEsol, and then, with r²SCAN+rVV10, the best at each charge that the defect held. A relaxation stops, often at its first step in the second functional, once it is predicted to gain under 4 meV more in the first or 8 meV in the second, and that gain is counted. One that runs out of steps may have up to 50 meV left. The size correction (after Kumagai and Oba) uses a static permittivity of 2.9 to 3.1 by axis.", "Only the nearest neighbours are listed, so longer bonds may be left out.", "The remaining notes are on the crystal's structure and ground state.", "In a crystal of molecules, the gap in r²SCAN+rVV10 was typically 35 to 45% narrower than by G₀W₀ in our tests."], "caution": "Some of these results are doubtful; see the notes after them.", "values": {"stable_charges": null, "transition_levels": null, "formation_energy_with_fermi_level_at_valence_band_top_eV": null, "formation_energy_with_fermi_level_in_mid_gap_eV": null}, "structure": {"cell": {"a": 6.942, "b": 8.027, "c": 10.861, "alpha": 89.12, "beta": 87.48, "gamma": 67.04}, "sites": [["C", "2i", 0.096, 0.2055, 0.2237], ["C", "2i", 0.1454, 0.7056, 0.7964], ["C", "2i", 0.1772, 0.6053, 0.9201], ["C", "2i", 0.1994, 0.2007, 0.4363], ["C", "2i", 0.2024, 0.3397, 0.2365], ["C", "2i", 0.1994, 0.3736, 0.3754], ["C", "2i", 0.2043, 0.8081, 0.2443], ["C", "2i", 0.2061, 0.9217, 0.3525], ["C", "2i", 0.2297, 0.8514, 0.8047], ["C", "2i", 0.2637, 0.5712, 0.6937], ["C", "2i", 0.2653, 0.9331, 0.9078], ["C", "2i", 0.3328, 0.0709, 0.8671], ["C", "2i", 0.3373, 0.0689, 0.7401], ["H", "2i", 0.0769, 0.8745, 0.183], ["H", "2i", 0.0598, 0.4899, 0.4044], ["H", "2i", 0.081, 0.6926, 0.9946], ["H", "2i", 0.0857, 0.2262, 0.514], ["H", "2i", 0.1252, 0.4639, 0.1849], ["H", "2i", 0.137, 0.4872, 0.9151], ["H", "2i", 0.1672, 0.1151, 0.1456], ["H", "2i", 0.1956, 0.6838, 0.2798], ["H", "2i", 0.2147, 0.4575, 0.6941], ["H", "2i", 0.2409, 0.6332, 0.6024], ["H", "2i", 0.2436, 0.8974, 1.0019], ["H", "2i", 0.2648, 0.9062, 0.6132], ["H", "2i", 0.3412, 0.5585, 0.9439], ["H", "2i", 0.3529, 0.7728, 0.1916], ["H", "2i", 0.3347, 0.3999, 0.4019], ["H", "2i", 0.3535, 0.1162, 0.4694], ["H", "2i", 0.3634, 0.2763, 0.1995], ["H", "2i", 0.3757, 0.1585, 0.9245], ["H", "2i", 0.3833, 0.1483, 0.6731], ["H", "2i", 0.4312, 0.5168, 0.7094], ["O", "2i", 0.2689, 0.8473, 0.4526], ["N", "2i", 0.15, 0.1012, 0.3386], ["N", "2i", 0.2755, 0.9356, 0.7035]], "relaxed_in": "r²SCAN+rVV10", "starting_structure": "a measured one from the Crystallography Open Database"}, "ground_state": {"method": "r²SCAN+rVV10", "program": "our DFT code", "energy_above_hull_meV_per_atom": 108, "magnetic_order": "none"}, "notes_on_the_results": {"notes": ["The band edges are HSE06's, by our DFT code, 5.3 eV apart. Aligned by the mean electrostatic potential, HSE06's valence-band top lies 0.40 eV below r²SCAN+rVV10's, and its conduction-band bottom 0.50 eV above r²SCAN+rVV10's, whose gap is 4.39 eV with the supercell's settings. Unless it is said below, a deep level stays put while those edges move, so its depth changes by that edge's shift.", "The defect's levels aren't settled, since at a charge of +3 and +1 a run didn't finish or didn't settle.", "The study goes on without counting those runs of the defect, so none of the numbers below is settled. That leaves no calculated state at a charge of +3, though one there may be stable. It may lie far lower, so any formation energy below may be far too high, and any charge beyond those that were calculated is a guess. As the Fermi level rises through the gap, the defect's charge goes from +1 to 0, then −1. (+1/0) lies 1.07 eV above the valence-band top and 4.21 eV below the conduction-band bottom. (0/−1) lies 2.24 eV above the valence-band top and 3.04 eV below the conduction-band bottom.", "At a charge of +1, one H atom nearby moves 2.3 Å, and then has 1 C at 1.09 Å, while 8 other H atoms move 1.2 to 2.3 Å, and 4 atoms have between them formed 2 C–C bonds of 1.52 Å. At a charge of 0, with one unpaired electron and 41% of the atoms' spin on one C, one H atom nearby moves 2.3 Å away from the site, and then has 1 C at 1.10 Å, while 8 other H atoms move 1.2 to 2.3 Å, and 4 atoms have between them formed 2 C–C bonds of 1.51 Å. At a charge of −1, one H atom nearby moves 2.1 Å, and then has 1 C at 1.09 Å, while 4 other H atoms move 1.1 to 1.7 Å, and 5 atoms have between them formed 1 H–O bond of 1.05 Å and 2 C–C bonds of 1.52 to 1.58 Å.", "Formation energy, not settled: 1.43 eV with the Fermi level in mid-gap (0.76 eV at the valence-band top and −1.21 eV at the conduction-band bottom), with a chemical potential, counted from the element at 0 K, of −0.49 eV for N, in equilibrium with elemental C, solid CH₄ from the Materials Project and solid NH₃ from the Materials Project. By these energies the crystal can't form from H₂, N₂ and O₂ at 1000 K and 1 bar (−0.71 eV for H, −1.03 eV for N and −1.10 eV for O), so, of the growths that its competing phases allow, the one that needs the least of those gases is taken, whether or not it is the best. Where the energy is below zero, the defect would form until it had moved the Fermi level. These energies put the crystal 108 meV per atom above its competing phases of other formulas, so it is taken as level with them, which narrows the chemical potentials' range or fixes them.", "At a charge of 0 the defect can capture an electron from the conduction-band bottom, which frees 3.04 eV. Its luminescence isn't settled, since its levels aren't, so these numbers are only for information. The atoms then rearrange, by 20.4 amu^½ Å in mass-weighted distance, and give 2.11 eV to phonons, so the emission peaks at 0.94 eV. Of that relaxation, 0.05 eV is the correction for the cell's size, mostly for the ions' polarisation beyond it. The motion and its forces are only those within the cell. An atom moves by 1.5 Å or more, so that distance is too long if a like site lies nearer. By the forces that set off that motion, the phonons' mean energy is 39 meV, and so the Huang–Rhys factor is 55. That makes the band 0.67 eV wide at half its height in the cold, and 0.84 eV at 300 K. The two states' parabolas cross 0.10 eV up, which is the classical barrier to capture without light. Any error in HSE06's gap passes into these energies.", "At a charge of +3 and +1 at least one starting structure didn't settle, or rearranged the whole cell, and is left out. It didn't settle on every site, so a lower one may have been missed.", "The remaining notes are on the crystal's structure and ground state.", "Its volume ends 6% smaller than in the measured structure from which it began. The calculation leaves out thermal and zero-point expansion."]}, "run_times": {"this_property": ["Our DFT code, r²SCAN single point, 2 runs (72 atoms): 5 s (18 k-points) and 18 s (80 k-points) on 16 vCPUs (AMD EPYC).", "Our DFT code, r²SCAN single point with band energies, 4 runs (72 atoms): from 13 s (18 k-points, bands at 46 k-points) to 25 s (48 k-points, bands at 4 k-points) on 16 vCPUs, summing to 68 s.", "Our DFT code, HSE06 single point with band energies (72 atoms, 12 k-points, bands at 2 k-points): 5.1 min on 16 vCPUs (Intel Xeon).", "Our DFT code, r²SCAN DFPT Γ-point phonons, permittivity and Born charges with their ground state (72 atoms, 18 k-points, further k-points of its own for the field's response): 3.5 min on 16 vCPUs (Intel Xeon).", "pydefect, finite-size charge corrections, 22 runs: 2 to 3 s each on 4 vCPUs, summing to 55 s.", "Its runs, timed or not, include those on the perfect crystal, and any on an element, but not those behind its hull of competing phases."]}}